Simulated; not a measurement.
{"formula": "Ag2CuSb", "space_group": "P4/mmm", "property": "optical response and colour of a metal", "method": {"name": "r²SCAN", "program": "dft", "known_error": "In our tests on 21 metals, its reflectance near 633 nm missed the measured one by 4 percentage points in the median, but by 19 to 28 in copper, TiN and AuAl₂, and in an earlier test by 38 in VN."}, "notes": ["The spectrum is that of independent particles, without local fields or spin–orbit coupling. The free electrons' damping isn't calculated, but taken as 0.1 eV. The transitions between bands are smeared by 0.1 eV, and their lifetimes, which would smooth peaks and dips, are left out.", "A reflectance is a flat surface's at normal incidence, and the colour is that of its mirror reflection in daylight. They and ε are means over polarisations. The film is free-standing and has that mean ε, and the sunlight is AM1.5G. The sphere is far smaller than the wavelength, and a value for a range is a mean over photon energy. The dip is the lowest clear local minimum from 390 to 750 nm, and its place is only rough.", "r²SCAN puts the filled d bands of Ag and Cu too high, so any transitions from them begin too low, in a true metal by some tenths of an eV.", "The lowest plasmon is taken as the first energy at which ε₁ rises through zero with an ε₂ under 2, or under 5 if that zero is sharp. The strongest peak of energy loss can lie far higher. Over 8 eV ε₁ often grazes zero, so the plasmon can be many eV wide, and another zero could have counted. Its energy hasn't been tested against measurement."], "values": {"unscreened_plasma_energy_of_free_electrons_eV": 7.36, "least_unscreened_plasma_energy_over_polarisations_eV": 7.16, "polarisation_of_plasmon_and_onset": "none, as they are those of the mean ε", "lowest_plasmon_eV": 13.16, "interband_onset_eV": null, "reflectance_percent": {"450 nm": 59, "550 nm": 54, "633 nm": 50, "650 nm": 49}, "permittivity_at_633_nm": {"ε1": 1.3, "ε2": 16}, "dip_in_reflectance": {"wavelength_nm": 690, "reflectance_percent": 48}, "interband_ε2": {"0.5 eV": 48, "0.75 eV": 11, "1 eV": 4.9, "1.25 eV": 4.3, "1.5 eV": 6.7, "2 eV": 16, "3 eV": 13, "5 eV": 5.5}, "colour_CIELAB": {"L*": 78, "a*": -2, "b*": -5, "C*": 5}, "sunlight_absorbed_by_an_opaque_piece_percent": 32, "daylight_through_a_10_nm_film_percent": 23, "width_of_hyperbolic_range_eV": 0.0, "absorption_of_a_small_sphere_in_water_um2_per_um3": {"400 to 700 nm": 15, "700 to 1350 nm": 7.3}, "mean_interband_ε2_from_800_to_2500_nm": 10}, "structure": {"cell": {"a": 4.056, "c": 4.322}, "sites": [["Ag", "2e", 0, 0.5, 0.5], ["Cu", "1a", 0, 0, 0], ["Sb", "1c", 0.5, 0.5, 0]], "relaxed_in": "r²SCAN", "starting_structure": "a calculated one from the Alexandria database"}, "ground_state": {"method": "r²SCAN", "program": "dft", "energy_above_hull_meV_per_atom": 131, "magnetic_order": "none"}, "notes_on_the_results": {"notes": ["The free electrons' plasma energy is 7.36 eV (7.5 across c and 7.2 along c). The mean ε₁ first rises through zero at 1.79 eV, but with an ε₂ of 13 that is too damped to count as a plasmon. The lowest zero that is sharp, or has little loss, is the plasmon at 13.16 eV.", "Up to 8 eV, the mean ε₂ of the transitions between bands has a local peak of 19 at 2.4 eV. It is already over 1 at 0.3 eV, the lowest energy that is looked at, so no onset is given. A clear window, in which it stays under 1 just above the plasmon, is looked for only where the plasmon lies under 5 eV.", "At 633 nm, by axis, ε is −0.38 + 15i across c and 4.6 + 18i along c.", "Between 0.5 and 5 eV, a small sphere of it in water absorbs with its most prominent peak at 1.57 eV, where its cross-section for each volume is 17 μm² per μm³ and ε is −2.8 + 6.7i for the polarisation that absorbs most. By 5 eV that cross-section has risen further, to 88. The sphere's plasmon needs ε₁ near −3.5 and a small ε₂.", "From 1.63 eV to 2.31 eV, ε₁ is negative for one polarisation and positive for another. But to count as hyperbolic it has to be larger in size than ε₂ in both, and no such range is 0.05 eV wide. Within that stretch it comes nearest at 1.72 eV, where ε is −4.1 + 11i across c and 3.8 + 11i along c."]}, "run_times": {"this_property": ["r²SCAN single point with independent-particle optics (4 atoms, 810 k-points, 405-point k-mesh for the optics, 59 bands, k·p interpolation between the k-points): 21 s on 4 vCPUs (AMD EPYC)."]}}